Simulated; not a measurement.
{"material": "I4/mmm MoSi₂(110) on Fm-3m Co₂MnAl(111)", "family": "joints between two conductors", "design": {"substrate": "Co2MnAl", "film": "MoSi2", "fit": 1}, "method": "One abrupt interface between two stoichiometric slabs in vacuum, at 0 K, with the film strained to the substrate. Indices are on the axes of each space group's standard setting. Each crystal was relaxed beforehand in r²SCAN+rVV10 in VASP. The learned potential PET-MAD ranked its faces and endings, and with D3 chose the arrangement, and but for magnetic metals and some other magnets set the film's thinning and inner displacements and each slab's far face, which DFT holds as they are. r²SCAN+rVV10 in our DFT code (PAW, 480 eV, dipole correction) relaxed up to 6 Å on each side of the interface, and the same atoms of each slab alone, for up to three pairs of endings. The values are those of the pair with the highest work of separation less the cost of its two cuts, which is the potential's less what the bare slabs gain in DFT.", "check_against_measurements": {"summary": "The works were compared with published values for 30 pairs. The 6 pairs of solid elements, whose values rest on estimated surface energies, were 0.27 J/m² off (root mean square), but the 24 of a metal on a carbide, nitride or boride, mostly measured as liquid drops and then raised by 28% (the median by which the solid metals' calculated surface energies exceed their liquids' measured surface tensions), were 1.3 J/m² too high on average, and their differences hardly beat predicting none (1.15 against 1.26 J/m²). The work functions of 41 faces, nearly all of elements, were 0.31 eV off, and 0.11 eV too low on average. Works between other compounds, and the distance, are unchecked. About a fifth of the library was added after this comparison: most of its magnets, ordered alloys and semimetals, every crystal of over 24 atoms, and those with Pr, Nd or a noble gas.", "properties": {"work of separation": {"bar": "missed, with an error in a change of 1.18 J/m², against a bar of 0.45 and 1.44 for predicting no change", "least_change_taken_as_resolved": "1.45 J/m²"}, "contact potential": {"bar": "missed, with an error in a change of 0.41 eV, against a bar of 0.30 and 0.82 for predicting no change", "least_change_taken_as_resolved": "0.45 eV"}}}, "warnings": ["r²SCAN often makes a magnetic metal's moments too large, as it may Co₂MnAl's.", "Nothing tests how far the two crystals would react in time, or whether this interface could be grown. Other faces, endings or oxygen contents can give very different values."], "substrate": {"formula": "Co2MnAl", "space_group": "Fm-3m", "lattice_lengths_A": [5.646, 5.646, 5.646], "face": "(111)", "cells_in_the_ending": 1, "outer_planes_before_relaxing": "Co, Mn at 0.8 Å, Co at 1.6 Å, Al at 2.4 Å", "on_the_relaxed_bare_face": "each element's outermost atom lies at a depth of 0.0 Å for Co, 0.8 Å for Mn and 2.4 Å for Al", "bare_work_function_eV": 4.23}, "film": {"formula": "MoSi2", "space_group": "I4/mmm", "lattice_lengths_A": [3.198, 3.198, 7.817], "face": "(110)", "cells_in_the_ending": 1, "outer_planes_before_relaxing": "MoSi₂, MoSi₂ at 2.3 Å", "on_the_relaxed_bare_face": "each element's outermost atom lies at a depth of 0.0 Å for Si and 0.1 Å for Mo", "note": "The lattice lengths are the unstrained crystal's, and the bare levels the strained film's.", "bare_work_function_eV": 4.19}, "fit": "3 cells of MoSi₂(110) on 4 of Co₂MnAl(111), with [3-3-1] along [10-1], in 55.2 Å² and 118 atoms; the film is strained by +2.1% and +1.9% in the plane and −0.5% along its normal", "values": {"work_of_separation_J_per_m2": 4.5, "shortest_distance_across_A": 2.15, "contact_potential_eV": -0.04}, "standard_errors": {"work_of_separation_J_per_m2": 0.39, "contact_potential_eV": 0.16, "shortest_distance_across_A": 0.09}, "definitions": {"work_of_separation_J_per_m2": "The energy to part the interface into two relaxed slabs, with the film still strained.", "shortest_distance_across_A": "The shortest distance between an atom of the substrate and one of the film.", "contact_potential_eV": "The film's work function less the substrate's, on the bare faces that join.", "standard_errors": "Rough allowances for tied endings, a field in a slab, charge in r²SCAN's bands or a semimetal's gap on the k-mesh. They aren't statistical, and leave out the method's own error."}, "search": ["the learned potential PET-MAD, with D3's dispersion, relaxed 30 placings of 3 pairs of endings, and has a work of separation of 4.59 J/m² for this one", "Co₂MnAl ends, before relaxing and in one cell of its face, in Co, Mn at 0.8 Å, Co at 1.6 Å, Al at 2.4 Å", "MoSi₂ ends, before relaxing and in one cell of its face, in MoSi₂, MoSi₂ at 2.3 Å", "the potential has no spin, and was given Ni in place of Co and Cr in place of Mn", "in the search, magnetic Co₂MnAl kept its bulk's structure throughout"], "other_endings": ["in the same DFT with Co₂MnAl ending in Mn, Co at 0.8 Å, Al at 1.6 Å, Co at 2.4 Å, which ranks 1.07 J/m² behind: contact potential +0.27 eV and work of separation 3.73 J/m², with a bare work function of 3.92 eV for Co₂MnAl and Si–Mn nearest across (its joined cell's furthest atom, of Co, moved 0.39 Å)", "another pair of endings ties with the first, in this ranking or in the potential's alone, so its values could have come first"], "bonding": "shortest distance across 2.15 Å (Mo–Co, the film's atom first); contacts within 1.17 times their covalent radii and 0.7 Å of both atoms' shortest: Mo–Co 14.5 per nm² at 2.15–2.92 Å, Si–Co 10.9 per nm² at 2.18–2.23 Å, Mo–Mn 7.2 per nm² at 2.58–3.23 Å, Si–Mn 10.9 per nm² at 2.68–2.80 Å", "magnetism": ["bulk Co₂MnAl is ferromagnetic, with 0.8 µB on Co and 2.9 µB on Mn and 4.1 µB for each formula unit, which came lowest from 10 collinear starts in VASP's r²SCAN before it was relaxed, by 54 meV for each magnetic atom; longer and non-collinear orders weren't tried, and the real crystal's may differ", "in our DFT code's spheres, which differ from VASP's, its magnetic atoms nearest the interface have 2.8 to 2.9 µB on Mn and 0.2 to 0.8 µB on Co, against 3.2 µB on Mn and 1.8 µB on Co at the bare face; inside the slab they have 2.8 µB on Mn and 0.9 µB on Co", "with spins started as in the bulk, the joined cell has 69.7 µB, and its parts 80.7"], "moments_of_the_structures_atoms_bohr_magnetons": [-0.1, 1.27, 3.09, 1.09, -0.1, 0.83, 2.85, 0.88, -0.1, 0.87, 2.92, 1.04, -0.08, 1.28, 2.93, 0.75, -0.1, 1.27, 3.09, 1.09, -0.1, 0.84, 2.85, 0.86, -0.1, 0.87, 2.9, 1.05, -0.09, 1.17, 2.85, 0.16, -0.1, 1.27, 3.09, 1.09, -0.1, 0.83, 2.85, 0.86, -0.1, 0.87, 2.9, 1.05, -0.09, 1.17, 2.78, 0.17, -0.1, 1.27, 3.09, 1.09, -0.1, 0.83, 2.81, 0.87, -0.1, 0.93, 2.9, 1.04, -0.07, 1.17, 2.93, -0.7, 0.0, -0.0, -0.0, -0.0, -0.0, -0.0, -0.0, -0.0, -0.0, -0.0, 0.0, 0.0, -0.02, -0.0, -0.0, -0.23, -0.02, -0.02, 0.0, -0.0, -0.0, 0.0, -0.0, -0.0, 0.0, 0.0, 0.0, 0.0, -0.0, -0.0, -0.02, -0.0, -0.0, 0.01, -0.02, -0.02, 0.0, -0.0, -0.0, 0.0, -0.0, -0.0, 0.0, -0.0, -0.0, -0.01, -0.0, -0.0, -0.0, 0.0, 0.0, 0.26, -0.02, -0.02], "structure": {"cell_A": [[7.984, 0.0, 0.0], [-3.992, 6.914, 0.0], [0.0, 0.0, 38.4]], "symbols": "Al Co Mn Co Al Co Mn Co Al Co Mn Co Al Co Mn Co Al Co Mn Co Al Co Mn Co Al Co Mn Co Al Co Mn Co Al Co Mn Co Al Co Mn Co Al Co Mn Co Al Co Mn Co Al Co Mn Co Al Co Mn Co Al Co Mn Co Al Co Mn Co Mo Si Si Mo Si Si Mo Si Si Mo Si Si Mo Si Si Mo Si Si Mo Si Si Mo Si Si Mo Si Si Mo Si Si Mo Si Si Mo Si Si Mo Si Si Mo Si Si Mo Si Si Mo Si Si Mo Si Si Mo Si Si", "substrate_atoms": 64, "positions_from_the_learned_potential_A": [[2.0, 1.15, 6.64], [0.0, 2.3, 7.45], [0.0, 0.0, 8.26], [2.0, 1.15, 9.08], [0.0, 2.3, 9.89], [0.0, 0.0, 10.71], [2.0, 1.15, 11.52], [0.0, 2.3, 12.34], [0.0, 0.0, 13.15], [2.0, 1.15, 13.97], [0.0, 2.3, 14.78], [0.0, 0.0, 15.6], [2.0, 1.15, 16.41], [0.0, 2.3, 17.23], [0.0, 0.0, 18.04], [2.0, 1.15, 18.86], [-0.0, 4.61, 6.64], [-2.0, 5.76, 7.45], [-2.0, 3.46, 8.26], [-0.0, 4.61, 9.08], [-2.0, 5.76, 9.89], [-2.0, 3.46, 10.71], [0.0, 4.61, 11.52], [-2.0, 5.76, 12.34], [-2.0, 3.46, 13.15], [0.0, 4.61, 13.97], [-2.0, 5.76, 14.78], [-2.0, 3.46, 15.6], [0.0, 4.61, 16.41], [-2.0, 5.76, 17.23], [-2.0, 3.46, 18.04], [0.0, 4.61, 18.86], [5.99, 1.15, 6.64], [3.99, 2.3, 7.45], [3.99, 0.0, 8.26], [5.99, 1.15, 9.08], [3.99, 2.3, 9.89], [3.99, 0.0, 10.71], [5.99, 1.15, 11.52], [3.99, 2.3, 12.34], [3.99, 0.0, 13.15], [5.99, 1.15, 13.97], [3.99, 2.3, 14.78], [3.99, 0.0, 15.6], [5.99, 1.15, 16.41], [3.99, 2.3, 17.23], [3.99, 0.0, 18.04], [5.99, 1.15, 18.86], [3.99, 4.61, 6.64], [2.0, 5.76, 7.45], [2.0, 3.46, 8.26], [3.99, 4.61, 9.08], [2.0, 5.76, 9.89], [2.0, 3.46, 10.71], [3.99, 4.61, 11.52], [2.0, 5.76, 12.34], [2.0, 3.46, 13.15], [3.99, 4.61, 13.97], [2.0, 5.76, 14.78], [2.0, 3.46, 15.6], [3.99, 4.61, 16.41], [2.0, 5.76, 17.23], [2.0, 3.46, 18.04], [3.99, 4.61, 18.86], [1.98, 1.15, 31.68], [4.63, 5.74, 31.76], [3.33, 3.47, 31.76], [-0.02, 6.91, 29.51], [2.64, 2.29, 29.56], [1.32, 0.02, 29.56], [1.98, 1.15, 27.31], [4.63, 5.74, 27.31], [3.32, 3.48, 27.31], [-0.02, 6.91, 25.07], [2.62, 2.27, 25.1], [1.34, 0.04, 25.1], [1.98, 1.15, 22.84], [-3.32, 5.81, 22.97], [3.28, 3.41, 22.97], [3.95, 0.02, 20.55], [2.7, 2.35, 20.62], [-2.69, 6.86, 20.62], [1.98, 5.76, 31.68], [0.64, 3.44, 31.76], [-0.67, 1.17, 31.76], [3.98, 4.61, 29.51], [2.64, 6.9, 29.56], [1.32, 4.63, 29.56], [1.98, 5.76, 27.31], [0.64, 3.43, 27.31], [-0.68, 1.18, 27.31], [3.97, 4.61, 25.1], [2.63, 6.9, 25.06], [1.32, 4.63, 25.06], [1.95, 5.78, 22.84], [0.61, 3.43, 22.75], [-0.67, 1.2, 22.74], [3.98, 4.61, 20.98], [2.74, 6.85, 20.56], [1.42, 4.57, 20.56], [5.98, 3.46, 31.68], [4.63, 1.13, 31.76], [-0.67, 5.78, 31.76], [-0.02, 2.3, 29.51], [-1.36, 4.59, 29.56], [5.32, 2.32, 29.56], [5.97, 3.45, 27.31], [4.63, 1.13, 27.31], [-0.68, 5.79, 27.31], [-0.02, 2.3, 25.07], [-1.35, 4.59, 25.07], [5.32, 2.32, 25.07], [6.0, 3.44, 22.85], [4.65, 1.13, 22.79], [-0.66, 5.78, 22.79], [0.01, 2.29, 20.49], [-1.47, 4.62, 20.53], [5.24, 2.41, 20.53]], "relaxed_positions_A": [[2.0, 1.15, 6.64], [0.0, 2.3, 7.45], [0.0, 0.0, 8.26], [2.0, 1.15, 9.08], [0.0, 2.3, 9.89], [0.0, 0.0, 10.71], [2.0, 1.15, 11.52], [0.0, 2.3, 12.34], [0.0, 0.0, 13.15], [1.99, 1.16, 13.97], [-0.0, 2.31, 14.81], [0.0, 0.01, 15.62], [2.0, 1.15, 16.38], [-0.01, 2.31, 17.4], [0.0, 0.03, 18.07], [2.0, 1.15, 18.74], [0.0, 4.61, 6.64], [-2.0, 5.76, 7.45], [-2.0, 3.46, 8.26], [0.0, 4.61, 9.08], [-2.0, 5.76, 9.89], [-2.0, 3.46, 10.71], [0.0, 4.61, 11.52], [-2.0, 5.76, 12.34], [-2.0, 3.46, 13.15], [-0.0, 4.61, 13.98], [-1.99, 5.76, 14.8], [-1.98, 3.45, 15.63], [-0.0, 4.61, 16.4], [-2.03, 5.74, 17.32], [-1.96, 3.44, 18.1], [0.01, 4.65, 18.79], [5.99, 1.15, 6.64], [3.99, 2.3, 7.45], [3.99, 0.0, 8.26], [5.99, 1.15, 9.08], [3.99, 2.3, 9.89], [3.99, 0.0, 10.71], [5.99, 1.15, 11.52], [3.99, 2.3, 12.34], [3.99, 0.0, 13.15], [5.98, 1.15, 13.98], [3.99, 2.3, 14.8], [4.0, -0.0, 15.58], [5.99, 1.15, 16.4], [3.99, 2.34, 17.32], [3.98, 0.01, 17.95], [5.96, 1.12, 18.79], [3.99, 4.61, 6.64], [2.0, 5.76, 7.45], [2.0, 3.46, 8.26], [3.99, 4.61, 9.08], [2.0, 5.76, 9.89], [2.0, 3.46, 10.71], [3.99, 4.61, 11.52], [2.0, 5.76, 12.34], [2.0, 3.46, 13.15], [3.99, 4.61, 13.93], [1.99, 5.76, 14.8], [1.99, 3.45, 15.62], [3.99, 4.61, 16.24], [2.01, 5.75, 17.33], [1.97, 3.44, 18.07], [4.0, 4.61, 18.51], [2.03, 1.13, 31.58], [4.68, 5.72, 31.66], [3.37, 3.46, 31.66], [0.03, 6.89, 29.41], [2.68, 2.27, 29.46], [1.37, -0.0, 29.46], [2.02, 1.13, 27.21], [4.68, 5.72, 27.21], [3.36, 3.46, 27.21], [0.03, 6.9, 24.96], [2.68, 2.26, 24.98], [1.37, 0.01, 24.98], [2.01, 1.14, 22.74], [-3.3, 5.76, 22.8], [3.34, 3.43, 22.8], [3.96, 0.02, 20.53], [2.74, 2.3, 20.51], [-2.62, 6.85, 20.51], [2.03, 5.74, 31.58], [0.69, 3.42, 31.66], [-0.62, 1.15, 31.66], [4.02, 4.59, 29.41], [2.68, 6.88, 29.46], [1.37, 4.61, 29.46], [2.02, 5.74, 27.21], [0.69, 3.42, 27.21], [-0.63, 1.16, 27.21], [4.03, 4.59, 24.98], [2.68, 6.89, 24.95], [1.36, 4.6, 24.95], [2.03, 5.74, 22.72], [0.68, 3.41, 22.63], [-0.62, 1.16, 22.63], [4.01, 4.59, 20.66], [2.74, 6.82, 20.44], [1.44, 4.59, 20.44], [6.02, 3.44, 31.58], [4.68, 1.11, 31.66], [-0.62, 5.76, 31.66], [0.03, 2.28, 29.41], [-1.31, 4.57, 29.46], [5.36, 2.3, 29.46], [6.02, 3.44, 27.21], [4.68, 1.11, 27.21], [-0.63, 5.77, 27.21], [0.03, 2.29, 24.96], [-1.3, 4.57, 24.95], [5.37, 2.3, 24.95], [6.04, 3.43, 22.71], [4.69, 1.12, 22.69], [-0.62, 5.75, 22.69], [0.07, 2.26, 20.32], [-1.43, 4.66, 20.44], [5.23, 2.36, 20.44]], "largest_force_eV_per_A": 0.072}, "run_times": ["structure search with the learned potential PET-MAD and D3 (118 atoms): 106 s on 16 vCPUs (AMD EPYC).", "r²SCAN+rVV10 relaxation of a slab in our DFT code (118 atoms): 3,635 s on 16 vCPUs (Intel Xeon).", "r²SCAN+rVV10 relaxation of a slab in our DFT code (118 atoms): 3,185 s on 16 vCPUs (Intel Xeon).", "r²SCAN+rVV10 single point of a slab in our DFT code (118 atoms): 3,517 s on 60 vCPUs (Intel Xeon).", "r²SCAN+rVV10 relaxation of a slab in our DFT code, 4 runs (54 to 118 atoms): 64 to 1,234 s each on 16 vCPUs (AMD EPYC, Intel Xeon).", "r²SCAN+rVV10 single point of a slab in our DFT code, 3 runs (54 to 64 atoms): 117 to 566 s each on 16 vCPUs (Intel Xeon).", "r²SCAN+rVV10 single point of a slab in our DFT code (118 atoms): 561 s on 60 vCPUs (AMD EPYC)."]}